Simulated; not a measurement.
{"layers_of": "CH", "formula": "CH", "series": "Only the coverage changes.", "face": "NbSi₂(10-12)", "about": "Part of a network of reactions for the thermal atomic layer deposition of NbSi2 on itself. The slab was cut from the crystal at rev-vdW-DF2's lattice (a = 4.810, c = 6.607 Å), and is 7.6 Å thick, with its lowest 52% of atoms held and Si outermost. In rev-vdW-DF2 it had the lowest surface energy, by only 1 to 3%, of 24 endings of 6 low-index faces that aren't polar, each in its smallest cell, at chemical potentials midway between those of the film's equilibria with its two neighbouring solids. In rev-vdW-DF2's tests of this slab with Cl, CO and an adatom, a finer k-mesh than the energies' moved an energy of adsorption by up to 0.006 eV (0.5%), a wider cell (where the site was the same) by 0.01 eV (1.0%), and more held layers by 0.03 eV (2.5%), where the percentages are of those energies' mean size.", "method": "Plane-wave PAW DFT in our DFT code. rev-vdW-DF2 made the structures and vibrations, from starts that learned potentials proposed, and r²SCAN+rVV10, optB88-vdW and RPBE are single points on those structures. optB88-vdW is close kin to rev-vdW-DF2, so their agreement shows little. RPBE has no dispersion, so it binds large fragments too weakly, to the slab and to each other. A star marks what is adsorbed. Energies are electronic, with no zero-point energy unless they say so. PET-MAD ran with D3 dispersion. The slab is Nb27Si60, with its lowest 45 atoms held, in a cell of 1.53 nm² by 22.5 Å, with a dipole correction. Its k-mesh is 2×2 shifted for structures and 3×3 shifted for energies, which are extrapolated from a Gaussian smearing of 0.2 eV. Each energy had a search for lower electronic states. rev-vdW-DF2's also tested for a magnet, and the other methods have spin only where it found one. Each layer is the lowest that was found with every copy whole and touching the slab, and with no atom of the slab over about 1.8 Å from its site. It has to repeat with the cell, so an order that doesn't fit is missed. Copies may not come within bonding distance, of about 1.25 single bonds, except by metal, Si or B atoms, or as bare P. Nothing here tests a layer against breaking up, or against a compound of the film.", "known_errors": ["Against 9 binding energies of H, O and small molecules on Ru, Rh and Ir, derived from measurements, the mean absolute error was 0.33 eV (29% of the mean size) in rev-vdW-DF2, 0.49 (43%) in r²SCAN+rVV10, 0.33 (29%) in optB88-vdW and 0.29 (25%) in RPBE. In rev-vdW-DF2, all of them were too strong. RPBE's error is mostly that of NH₃ and two alkanes, which it binds too weakly or not at all. In rev-vdW-DF2, 7 differences between them of over 0.2 eV (0.61 on average) were 25% off, and 100% had the right sign. So rev-vdW-DF2 missed our pass mark (0.2 eV and 25%, with differences under 50% off and 85% right in sign). Trends between faces are barely tested. No measured case had a halogen, a precursor or a large ligand, or was on Mo or a compound.", "Against the 7 densest layers seen in vacuum on Ru and Rh, the mean absolute error was 0.10 of a layer (17% of the mean size) in rev-vdW-DF2, 0.14 (23%) in r²SCAN+rVV10, 0.10 (17%) in optB88-vdW and 0.08 (14%) in RPBE. Ours end where one more molecule binds by under 30 kT, partly at assumed temperatures, and Cl's and Br's were 56% and 31% too dense in rev-vdW-DF2, though slow sticking may limit the measured ones. Against 2 measured falls of binding with coverage on Ru, the mean absolute error was 0.18 eV (41% of the mean size) in rev-vdW-DF2, 0.15 (34%) in r²SCAN+rVV10, 0.18 (40%) in optB88-vdW and 0.07 (16%) in RPBE. So rev-vdW-DF2 met our pass mark (20% in the layers, and 0.2 eV and 50% in the falls). No measured case was of a large ligand, or on Mo or a compound.", "For 42 random fragments and faces, a search twice as long from another seed differed by 0.010 eV a copy on average over 216 counts (4% of their mean change with coverage), and 0.24 at worst, where no atom of the slab had moved by over 0.8 Å. Where one had, it was 0.037 eV a copy on average over 69 counts (11% of their mean change with coverage), and 0.23 at worst.", "In 54 random cases with no spin in the narrower cells, VASP's r²SCAN+rVV10 gave the changes in a copy's mean energy with coverage within 0.011 eV of this program's on average (2.4% of their mean size), and 0.05 eV at worst."], "search": "At each count the learned potential PET-MAD began 64 to 96 relaxations, of ordered and random arrangements and of changes to the lowest. Another learned potential also ranked the lowest, with short anneals. DFT relaxed up to 5 of each count, and a lower one may exist.", "reaction": "CH4(g) → CH* + 1.5 H2(g)", "how_to_read": "A further copy's energy is the mean for those added since the row before. Structures have z from the clean slab's highest atom. Distances between copies leave out H. Only the last listed copy vibrates, with everything else still, and it needn't be a typical one.", "clean_face_in_rev-vdW-DF2": {"sides_Å": [[14.34, 0.0], [-4.66, 10.7]], "repeats_of_its_smallest_cell": 3, "work_function_eV": 4.98, "highest_atoms_Å": "Si 5.95 6.00 -2.35; Si 2.73 2.43 -2.35; Si 9.18 9.56 -2.35; Si 8.94 4.89 -1.90; Si 5.71 1.33 -1.90; Si -2.18 8.46 -1.90; Si 10.46 1.90 -1.39; Si 2.58 9.04 -1.39; Si -0.65 5.47 -1.39; Nb 6.76 8.52 -1.57; Nb 3.54 4.95 -1.57; Nb 0.31 1.38 -1.57; Nb 6.58 3.77 -1.20; Nb 3.36 0.20 -1.20; Nb 9.81 7.34 -1.20; Nb 7.97 0.89 -0.74; Nb 0.08 8.02 -0.74; Nb 11.19 4.45 -0.74; Si 12.27 0.23 -0.66; Si 4.38 7.36 -0.66; Si 1.15 3.80 -0.66; Si 7.43 6.20 -0.40; Si 4.20 2.64 -0.40; Si -3.68 9.77 -0.40; Si 4.93 9.74 -0.03; Si 1.70 6.17 -0.03; Si 12.81 2.60 -0.03; Si 8.92 3.30 0.00; Si 1.03 10.43 0.00; Si -2.19 6.86 0.00"}, "layers": [{"copies": 1, "per_nm²": 0.7, "each_further_copy_eV": {"rev-vdW-DF2": 0.73, "r²SCAN+rVV10": 0.79, "optB88-vdW": 0.71, "RPBE": 1.12, "range": "0.41 eV, 49% of their mean size (0.08 eV without RPBE)", "signs": "agree"}, "in_rev-vdW-DF2": {"copies_by_their_bonds": {"C to 1 Nb and 2 Si": 1}, "bonds_to_the_slab_Å": {"C–Nb": "2.31", "C–Si": "1.83 to 1.87"}, "mean_bader_charge_e": -1.71, "work_function_eV": 4.88, "largest_move_of_a_slab_atom_Å": 0.55, "the_last_copy's_wavenumbers_cm-1": "337 545 627 652 865 3041", "structure_Å": "C 0.43 2.75 0.31; H 0.87 2.40 1.25"}}, {"copies": 3, "per_nm²": 2.0, "each_further_copy_eV": {"rev-vdW-DF2": 0.77, "r²SCAN+rVV10": 0.81, "optB88-vdW": 0.73, "RPBE": 1.18, "range": "0.45 eV, 52% of their mean size (0.08 eV without RPBE)", "signs": "agree"}, "mean_of_all_copies_eV": {"rev-vdW-DF2": 0.76, "r²SCAN+rVV10": 0.81, "optB88-vdW": 0.73, "RPBE": 1.16}, "in_rev-vdW-DF2": {"copies_by_their_bonds": {"C to 1 Nb and 2 Si": 3}, "bonds_to_the_slab_Å": {"C–Nb": "2.33", "C–Si": "1.81 to 1.85"}, "to_the_nearest_other_copy_Å": "4.81", "mean_bader_charge_e": -1.74, "work_function_eV": 4.74, "largest_move_of_a_slab_atom_Å": 0.36, "the_last_copy's_wavenumbers_cm-1": "333 569 641 668 852 3038", "structure_Å": "C 6.95 9.94 0.31; H 7.38 9.65 1.27; C 0.50 2.81 0.31; H 0.92 2.51 1.27; C 3.72 6.37 0.31; H 4.15 6.08 1.27"}}, {"copies": 6, "per_nm²": 3.9, "each_further_copy_eV": {"rev-vdW-DF2": 1.15, "r²SCAN+rVV10": 1.32, "optB88-vdW": 1.13, "RPBE": 1.54, "range": "0.41 eV, 32% of their mean size (0.19 eV without RPBE)", "signs": "agree"}, "mean_of_all_copies_eV": {"rev-vdW-DF2": 0.95, "r²SCAN+rVV10": 1.06, "optB88-vdW": 0.93, "RPBE": 1.35}, "in_rev-vdW-DF2": {"copies_by_their_bonds": {"C to 1 Nb and 2 Si": 4, "C to 2 Nb and 1 Si": 2}, "bonds_to_the_slab_Å": {"C–Nb": "2.16 to 2.34", "C–Si": "1.81 to 1.93"}, "to_the_nearest_other_copy_Å": "3.52 to 4.94", "mean_bader_charge_e": -1.61, "work_function_eV": 4.51, "largest_move_of_a_slab_atom_Å": 0.33, "the_last_copy_is_bonded": "C to 2 Nb and 1 Si", "the_last_copy's_wavenumbers_cm-1": "316 422 556 594 710 3020", "structure_Å": "C 4.16 1.13 0.73; H 3.66 1.02 1.70; C 10.70 6.18 0.57; H 10.30 6.19 1.58; C 0.47 2.79 0.31; H 0.89 2.49 1.28; C 3.73 6.34 0.32; H 4.15 6.07 1.30; C 6.93 9.90 0.31; H 7.35 9.61 1.28; C 7.38 2.53 0.56; H 6.99 2.54 1.58"}}, {"copies": 9, "per_nm²": 5.9, "each_further_copy_eV": {"rev-vdW-DF2": 1.26, "r²SCAN+rVV10": 1.35, "optB88-vdW": 1.27, "RPBE": 1.71, "range": "0.45 eV, 32% of their mean size (0.09 eV without RPBE)", "signs": "agree"}, "mean_of_all_copies_eV": {"rev-vdW-DF2": 1.05, "r²SCAN+rVV10": 1.16, "optB88-vdW": 1.04, "RPBE": 1.47}, "in_rev-vdW-DF2": {"copies_by_their_bonds": {"C to 1 Nb and 2 Si": 4, "C to 2 Nb and 1 Si": 3, "C to 2 Nb and 2 Si": 2}, "bonds_to_the_slab_Å": {"C–Nb": "2.13 to 2.57", "C–Si": "1.79 to 1.99"}, "to_the_nearest_other_copy_Å": "2.77 to 3.98", "mean_bader_charge_e": -1.6, "work_function_eV": 4.24, "largest_move_of_a_slab_atom_Å": 0.64, "the_last_copy_is_bonded": "C to 2 Nb and 2 Si", "the_last_copy's_wavenumbers_cm-1": "333 438 554 808 890 2980", "structure_Å": "C 0.47 2.89 0.33; H 0.89 2.67 1.32; C 7.39 4.85 0.81; H 6.85 4.74 1.76; C 3.72 6.33 0.33; H 4.12 6.06 1.31; C 6.91 9.92 0.33; H 7.31 9.61 1.31; C 10.55 6.05 0.54; H 10.19 6.12 1.57; C 9.87 2.38 0.17; H 10.39 1.95 1.02; C -2.98 11.10 0.20; H -2.98 11.46 1.24; C -0.15 9.77 0.62; H -0.66 9.75 1.59; C 6.14 2.18 0.57; H 6.35 2.49 1.61"}}, {"copies": 12, "per_nm²": 7.8, "mean_of_all_copies_eV": {"rev-vdW-DF2": 1.21, "r²SCAN+rVV10": 1.32, "optB88-vdW": 1.19, "RPBE": 1.62}, "in_rev-vdW-DF2": {"copies_by_their_bonds": {"C to 1 Nb and 2 Si": 6, "C to 2 Nb and 1 Si": 3, "C to 2 Nb and 2 Si": 2, "C to 1 Nb and 3 Si": 1}, "bonds_to_the_slab_Å": {"C–Nb": "2.17 to 2.54", "C–Si": "1.77 to 2.08"}, "to_the_nearest_other_copy_Å": "2.68 to 3.20", "mean_bader_charge_e": -1.65, "work_function_eV": 4.18, "largest_move_of_a_slab_atom_Å": 1.57, "the_last_copy_is_bonded": "C to 2 Nb and 1 Si", "the_last_copy's_wavenumbers_cm-1": "359 445 583 672 749 3018", "structure_Å": "C 10.90 6.27 0.62; H 10.44 6.21 1.61; C 13.33 1.17 0.40; H 13.63 0.61 1.29; C 3.75 6.52 0.37; H 4.21 6.15 1.30; C 10.83 3.25 1.35; H 10.77 3.90 2.23; C 7.68 2.64 0.56; H 6.98 2.68 1.42; C -1.69 9.28 0.55; H -1.47 9.60 1.58; C 9.26 0.32 1.25; H 8.65 -0.08 2.07; C 2.02 9.48 0.14; H 2.56 9.07 1.00; C -0.92 4.32 0.36; H -0.76 5.02 1.20; C 2.12 4.40 0.31; H 2.48 4.07 1.29; C 4.22 1.28 0.80; H 3.70 1.18 1.76; C 8.07 7.60 0.20; H 8.08 7.98 1.23"}}, {"copies": 15, "per_nm²": 9.8, "mean_of_all_copies_eV": {"rev-vdW-DF2": 1.3, "r²SCAN+rVV10": 1.4, "optB88-vdW": 1.27, "RPBE": 1.73}, "in_rev-vdW-DF2": {"copies_by_their_bonds": {"C to 1 Nb and 2 Si": 8, "C to 2 Nb and 1 Si": 4, "C to 2 Nb and 2 Si": 3}, "bonds_to_the_slab_Å": {"C–Nb": "2.11 to 2.69", "C–Si": "1.77 to 1.94"}, "to_the_nearest_other_copy_Å": "2.55 to 3.18", "mean_bader_charge_e": -1.63, "work_function_eV": 4.18, "largest_move_of_a_slab_atom_Å": 1.18, "the_last_copy_is_bonded": "C to 2 Nb and 2 Si", "the_last_copy's_wavenumbers_cm-1": "341 534 621 803 929 2964", "structure_Å": "C 2.05 4.40 0.31; H 2.35 3.91 1.24; C 8.22 7.60 0.18; H 8.21 7.91 1.23; C 13.38 1.25 0.42; H 13.65 0.81 1.38; C 0.33 6.95 1.35; H 0.59 7.68 2.14; C 1.44 0.45 0.13; H 1.56 0.93 1.12; C 6.79 9.82 0.41; H 7.22 9.67 1.40; C 3.54 6.64 0.48; H 4.10 6.37 1.38; C 9.93 2.50 0.14; H 10.50 1.91 0.88; C 7.47 1.35 1.49; H 8.07 0.74 2.18; C 4.92 4.13 0.13; H 4.86 4.35 1.20; C 7.50 4.53 0.98; H 6.80 4.68 1.81; C 11.24 6.23 0.51; H 10.63 5.97 1.40; C 4.22 1.10 0.82; H 3.65 1.12 1.77; C 1.83 9.57 0.18; H 2.46 9.04 0.91; C -1.47 8.96 0.68; H -1.09 9.42 1.61"}}, {"copies": 16, "per_nm²": 10.4, "mean_of_all_copies_eV": {"rev-vdW-DF2": 1.33, "r²SCAN+rVV10": 1.43, "optB88-vdW": 1.31, "RPBE": 1.77}, "in_rev-vdW-DF2": {"copies_by_their_bonds": {"C to 1 Nb and 2 Si": 9, "C to 2 Nb and 1 Si": 4, "C to 2 Nb and 2 Si": 2, "C to 3 Nb and 2 Si; H to 1 Nb": 1}, "bonds_to_the_slab_Å": {"C–Nb": "2.15 to 2.72", "C–Si": "1.77 to 1.93", "H–Nb": "2.24"}, "to_the_nearest_other_copy_Å": "2.67 to 3.16", "mean_bader_charge_e": -1.66, "work_function_eV": 4.08, "largest_move_of_a_slab_atom_Å": 1.56, "the_last_copy_is_bonded": "C to 3 Nb and 2 Si; H to 1 Nb", "the_last_copy's_wavenumbers_cm-1": "309 517 577 693 886 2862", "structure_Å": "C 9.94 2.49 0.16; H 10.53 1.93 0.90; C 3.54 6.67 0.51; H 4.09 6.38 1.42; C 11.20 6.35 0.58; H 10.62 6.11 1.49; C 4.27 0.92 0.86; H 3.73 0.96 1.81; C 2.06 4.44 0.37; H 2.41 3.96 1.29; C 12.67 4.17 1.34; H 12.14 3.91 2.26; C 6.77 9.77 0.41; H 7.21 9.63 1.39; C 1.82 9.45 0.16; H 2.48 8.92 0.86; C 13.33 1.18 0.41; H 13.61 0.72 1.36; C 0.20 6.95 1.23; H 0.33 7.55 2.14; C 1.64 0.74 0.18; H 1.62 1.30 1.12; C 7.50 4.47 1.02; H 6.80 4.62 1.85; C 8.19 7.53 0.14; H 8.22 7.87 1.18; C 7.53 1.24 1.50; H 8.17 0.66 2.17; C 4.89 4.05 0.14; H 4.86 4.32 1.20; C -2.17 8.76 -0.51; H -1.82 8.29 0.43"}}, {"copies": 18, "per_nm²": 11.7, "mean_of_all_copies_eV": {"rev-vdW-DF2": 1.69, "r²SCAN+rVV10": 1.83, "optB88-vdW": 1.67, "RPBE": 2.13}, "in_rev-vdW-DF2": {"copies_by_their_bonds": {"C to 1 Nb and 2 Si": 6, "C to 2 Nb and 1 Si": 6, "C to 1 Nb and 1 Si": 3, "C to 2 Nb and 2 Si": 3}, "bonds_to_the_slab_Å": {"C–Nb": "2.09 to 2.67", "C–Si": "1.76 to 1.90"}, "to_the_nearest_other_copy_Å": "2.69 to 2.75", "mean_bader_charge_e": -1.48, "work_function_eV": 4.03, "largest_move_of_a_slab_atom_Å": 0.95, "the_last_copy_is_bonded": "C to 2 Nb and 1 Si", "the_last_copy's_wavenumbers_cm-1": "429 443 595 738 859 2988", "structure_Å": "C 2.13 4.44 0.36; H 2.48 4.01 1.31; C 7.09 2.20 0.85; H 6.30 2.27 1.59; C 4.15 1.35 0.87; H 3.48 1.41 1.73; C 5.36 8.00 0.36; H 5.71 7.58 1.31; C 8.10 7.91 0.10; H 8.02 8.12 1.17; C 1.64 0.77 0.09; H 1.56 0.98 1.17; C 1.20 7.40 1.17; H 1.23 7.67 2.23; C 10.32 5.76 0.85; H 9.52 5.84 1.59; C 2.08 9.80 0.16; H 2.59 9.24 0.96; C 9.97 2.67 0.16; H 10.48 2.11 0.96; C 9.08 0.27 1.17; H 9.12 0.53 2.23; C -1.15 6.23 0.16; H -0.64 5.67 0.96; C 12.31 3.83 1.17; H 12.34 4.10 2.23; C -0.79 9.33 0.85; H -1.59 9.40 1.59; C 13.24 0.87 0.36; H 13.59 0.44 1.31; C 10.61 8.48 0.87; H 9.94 8.54 1.73; C 7.38 4.91 0.87; H 6.71 4.98 1.73; C 4.87 4.34 0.10; H 4.79 4.55 1.17"}}], "denser_layers": "With 19 copies PET-MAD's relaxations left no such layer: two copies came within bonding distance (32 starts). DFT didn't try that count. Beyond 16 in the cell further copies bind over 3.5 eV more weakly than a lone one in rev-vdW-DF2, so those rows are forced packings. A real layer may saturate well before that, or take up more by rebuilding the face further.", "lower_structures": ["In rev-vdW-DF2, with 18 in the cell, a start in which two copies came within bonding distance ended 4.38 eV a cell lower, so that layer is at best metastable."], "whether_the_methods_agree_on_further_copies": {"margin_eV": 0.05, "on_each_member's_sign": {"agree": 4, "disagree": 0}, "on_each_pair's_order": {"agree": 4, "disagree": 0, "too_close_to_tell": 2}}, "doubts": ["Some of these results are doubtful; see the notes after them."], "notes_on_the_results": {"doubts": ["With 12, 15, 16, 18 in the cell, atoms of the slab move by up to 1.6 Å, which the listed structures don't show. So those energies include a lifting of atoms or a rebuilding of the face, which wasn't searched for itself. They can lie several eV a cell above the lowest, so no further copy's energy is listed between such a row and the next."]}, "run_times": ["a search for a fragment's layers with the learned potential PET-MAD (129 atoms): 3,081 s on 16 vCPUs (AMD EPYC).", "anneals by molecular dynamics, and relaxations with a learned potential, and not DFT, 8 runs (89 to 123 atoms): 72 to 144 s each on one shared H100.", "relaxations with a learned potential, and not DFT, 8 runs (89 to 123 atoms): 1 to 2 s each on one shared H100.", "rev-vdW-DF2 relaxation of a slab in our DFT code, 32 runs (87 to 123 atoms): 33 to 634 s each on 16 vCPUs (AMD EPYC).", "rev-vdW-DF2 single point on a slab in our DFT code, with a search for lower electronic states, 10 runs (87 to 123 atoms): 16 to 396 s each on 16 vCPUs (AMD EPYC).", "r²SCAN+rVV10 single point on a slab in our DFT code, with a search for lower electronic states, 9 runs (87 to 123 atoms): 126 to 227 s each on 16 vCPUs (AMD EPYC, Intel Xeon).", "optB88-vdW single point on a slab in our DFT code, with a search for lower electronic states, 9 runs (87 to 123 atoms): 36 to 87 s each on 16 vCPUs (AMD EPYC).", "RPBE single point on a slab in our DFT code, with a search for lower electronic states, 9 runs (87 to 123 atoms): 31 to 63 s each on 16 vCPUs (AMD EPYC).", "rev-vdW-DF2 force constants of an adsorbate by finite differences in our DFT code, 8 runs (89 to 123 atoms): 226 to 414 s each on 16 vCPUs (AMD EPYC, Intel Xeon)."]}